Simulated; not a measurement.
{"formula": "Cs2RbNpF8", "space_group": "I-4m2", "property": "magnetic ground state among collinear orders", "method": {"name": "r²SCAN", "program": "dft", "known_error": "On compounds of Ce, Yb and the actinides in our tests, it told rightly whether a magnet has a net moment or is an antiferromagnet in 29 of 41, and gave moments to 30 of 43 that have no magnetic order."}, "notes": ["The moments are spins alone, and a site's is that within a sphere whose radius is about 0.4 of its atom's shortest bond.", "The values with spin–orbit coupling rest on a further run, with no atom moved and the spins started along c. All the others leave it out. A small change in an actinide's spin doesn't show that the coupling matters little.", "A partly filled 5f shell has several states in r²SCAN, and a calculation can end in one that is up to 0.1 eV per atom above the lowest, with another gap and another ranking of the magnetic orders.", "The moments on neptunium are the spins alone, without the orbital moment, which opposes the spin and is usually as large or larger. The real moments on neptunium, and their order, may be quite different, or they may vanish.", "r²SCAN puts the filled 5f levels of neptunium too high and the empty ones too low, so the real gap may be much wider than r²SCAN's, as it was by 1.5 to 2 eV in our tests of three dioxides."], "caution": "Some of these results are doubtful; see the notes after them.", "values": {"magnetic_order": "ferromagnetic", "kind_of_order_is_decided_in_this_method": false, "net_moment_μB_per_formula_unit": 2.0, "magnetisation_T": 0.092, "site_moments_μB": {"Np": 1.8}, "with_spin_orbit": {"sizes_of_spin_moments_μB": {"Np": 1.68}, "net_spin_moment_μB_per_formula_unit": 1.88}, "without_it_on_the_same_k_points": {"sizes_of_spin_moments_μB": {"Np": 1.8}, "net_spin_moment_μB_per_formula_unit": 2.0}, "list_of_orders_from_another_structure_or_filling": [{"order": "spins opposed in none of the Np–Np pairs at 6.43 Å and all at 7.62 Å", "energy_meV_per_magnetic_atom": -0.1}, {"order": "parallel spins", "energy_meV_per_magnetic_atom": 0}, {"order": "spins opposed in all of the Np–Np pairs at 6.43 Å and half at 7.62 Å", "energy_meV_per_magnetic_atom": 0.1}]}, "structure": {"cell": {"a": 6.428, "c": 12.234}, "sites": [["Cs", "2a", 0, 0, 0], ["Cs", "2c", 0, 0.5, 0.25], ["Rb", "2b", 0, 0, 0.5], ["Np", "2d", 0, 0.5, 0.75], ["F", "16j", 0.1941, 0.3009, 0.6462]], "relaxed_in": "r²SCAN", "starting_structure": "a calculated one from the Alexandria database"}, "ground_state": {"method": "r²SCAN", "program": "dft", "energy_above_hull_meV_per_atom": 0}, "notes_on_the_results": {"notes": ["By their coarse meshes of k-points, the list's energies can be several meV off.", "The runs in the list of orders had another structure, spin state or filling of the orbitals than the ground state, so their energies don't measure the coupling of its spins.", "The lowest orders that were compared lie within 1 meV per magnetic atom of each other, so in this method the crystal would order only below about 10 K, if at all, unless other pairs of spins couple more strongly.", "The magnetic order is undecided, since the lowest states are too close to rank with confidence. One of them has opposed spins and no net moment, and the values are for another.", "This is the lowest state found from ten collinear starts. The list's distances and energies, per Np, are from rougher runs with fewer k-points, on one structure close to the final one. With the two compared states relaxed and with the full k-points, the best other state lies within 0.1 meV per Np of it.", "Parallel spins gain 218 meV per Np on leaving the crystal's symmetry, under which the electrons share a degenerate level's orbitals equally. That comes from filling some of those orbitals rather than others, together with the distortion, and mostly from the filling if the atoms hardly move.", "Spin–orbit coupling, which the search of orders leaves out, splits an f shell's levels by itself, so the real crystal may gain nothing by distorting."]}}